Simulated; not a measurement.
{"formula": "GdAl", "space_group": "Pbcm", "property": "Bader charges", "method": {"name": "r²SCAN, with Bader's analysis of the density", "program": "our DFT code", "known_error": "In our tests on over 100 crystals, our DFT code's and VASP's mean charges of an element differed by 0.01 e in the median, and by about 0.3 e at most, in perchlorates, where our DFT code's match a calculation with all the electrons."}, "notes": ["Sites are numbered by element in the order of the structure's list, and are given only where an element's atoms differ by 0.05 e or more.", "A Bader charge is not an oxidation state: in a salt it's usually smaller, and in an alloy it also counts how the atoms share the space.", "Our own script averages the atoms' charges, and gives any maximum of the density on a bond between two like atoms of a non-metal or metalloid to those atoms.", "Electrons between the atoms, as in an electride, count as an atom's unless the density has a maximum there.", "The remaining notes are on the crystal's structure and ground state.", "r²SCAN can choose the wrong magnetic order in a metal."], "caution": "The crystal's structure or ground state is in some doubt; see the notes after the results.", "structure": {"cell": {"a": 5.93, "b": 11.573, "c": 5.637}, "sites": [["Gd", "4d", 0.1087, 0.1672, 0.25], ["Gd", "4d", 0.3442, 0.4811, 0.25], ["Al", "4c", 0.5873, 0.25, 0], ["Al", "4d", 0.1557, 0.9002, 0.25]], "relaxed_in": "r²SCAN", "starting_structure": "a calculated one from the Open Quantum Materials Database"}, "values": {"mean_charges_e": {"Gd": 1.08, "Al": -1.08}, "charges_of_unlike_sites_e": {"Al1": -0.85, "Al2": -1.32}, "mean_basin_volumes_Å3": {"Gd": 21.6, "Al": 26.8}}, "ground_state": {"method": "r²SCAN", "program": "our DFT code", "energy_above_hull_meV_per_atom": 26, "magnetic_order": "ferromagnetic", "kind_of_order_is_decided_in_this_method": false}, "notes_on_the_results": {"notes": ["The remaining notes are on the crystal's structure and ground state.", "The magnetic order is undecided, since the lowest states are too close to rank with confidence."]}, "run_times": {"this_property": ["Our DFT code, r²SCAN single point with Bader charges (16 atoms, 216 k-points, spin-polarised): 61 s on 16 vCPUs (AMD EPYC)."]}}